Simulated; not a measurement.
{"formula": "Sr2Pd3Ga2", "space_group": "C2/m", "property": "optical response and colour of a metal", "method": {"name": "r²SCAN", "program": "dft", "known_error": "In our tests on 21 metals, its reflectance near 633 nm missed the measured one by 4 percentage points in the median, but by 19 to 28 in copper, TiN and AuAl₂, and in an earlier test by 38 in VN."}, "notes": ["The spectrum is that of independent particles, without local fields or spin–orbit coupling. The free electrons' damping isn't calculated, but taken as 0.1 eV. The transitions between bands are smeared by 0.1 eV, and their lifetimes, which would smooth peaks and dips, are left out.", "A reflectance is a flat surface's at normal incidence, and the colour is that of its mirror reflection in daylight. They and ε are means over polarisations. The film is free-standing and has that mean ε, and the sunlight is AM1.5G. The sphere is far smaller than the wavelength, and a value for a range is a mean over photon energy. The dip is the lowest clear local minimum from 390 to 750 nm, and its place is only rough.", "The lowest plasmon is taken as the first energy at which ε₁ rises through zero with an ε₂ under 2, or under 5 if that zero is sharp. The strongest peak of energy loss can lie far higher. Over 8 eV ε₁ often grazes zero, so the plasmon can be many eV wide, and another zero could have counted. Its energy hasn't been tested against measurement."], "values": {"unscreened_plasma_energy_of_free_electrons_eV": 4.2, "least_unscreened_plasma_energy_over_polarisations_eV": 2.53, "polarisation_of_plasmon_and_onset": "in the direction in which the crystal conducts best", "lowest_plasmon_eV": 10.64, "interband_onset_eV": null, "reflectance_percent": {"450 nm": 40, "550 nm": 46, "633 nm": 56, "650 nm": 57}, "permittivity_at_633_nm": {"ε1": -4.6, "ε2": 9.6}, "dip_in_reflectance": {"wavelength_nm": 420, "reflectance_percent": 39}, "interband_ε2": {"0.5 eV": 43, "0.75 eV": 36, "1 eV": 31, "1.25 eV": 20, "1.5 eV": 15, "2 eV": 9.1, "3 eV": 8.6, "5 eV": 4.0}, "plasmonic_quality_−ε1/ε2_at_633_nm": 0.49, "colour_CIELAB": {"L*": 75, "a*": 4, "b*": 9, "C*": 10}, "sunlight_absorbed_by_an_opaque_piece_percent": 42, "daylight_through_a_10_nm_film_percent": 43, "width_of_hyperbolic_range_eV": 0.0, "absorption_of_a_small_sphere_in_water_um2_per_um3": {"400 to 700 nm": 26, "700 to 1350 nm": 6.6}, "mean_interband_ε2_from_800_to_2500_nm": 29}, "structure": {"cell": {"a": 11.526, "b": 4.021, "c": 7.318, "beta": 115.07}, "sites": [["Sr", "4i", 0.3698, 0, 0.2487], ["Pd", "2a", 0, 0, 0], ["Pd", "4i", 0.153, 0, 0.4313], ["Ga", "4i", 0.3643, 0, 0.7817]], "relaxed_in": "r²SCAN", "starting_structure": "a calculated one from the Alexandria database"}, "ground_state": {"method": "r²SCAN", "program": "dft", "energy_above_hull_meV_per_atom": 84, "magnetic_order": "none"}, "notes_on_the_results": {"notes": ["The free electrons' plasma energy is 4.20 eV (5.0 along b, 4.6 at 41° from c and 2.5 at 16° from a). The plasmon is given for light polarised in the direction in which the crystal conducts best. That polarisation's ε₁ first rises through zero at 6.65 eV, but with an ε₂ of 2.2 that is too damped to count as a plasmon. With such a loss a zero counts only if its width is under a fifth of its energy, and this one's width is 2.97 eV. The lowest zero that is sharp, or has little loss, is the plasmon at 10.64 eV.", "For light polarised in the direction in which the crystal conducts best, the ε₂ of the transitions between bands is already over 1 at 0.3 eV, the lowest energy that is looked at, so no onset is given. A clear window, in which it stays under 1 just above the plasmon, is looked for only where the plasmon lies under 5 eV.", "At 633 nm, by axis, ε is −11 + 7.3i along b, −1.9 + 12i at 3° from c and −1.3 + 9.3i nearly perpendicular to the bc plane. Depending on the polarisation, the reflectance runs from 44 to 73%, a contrast of 29 points.", "The absorption of a small sphere of it in water has no strong, clear peak between 0.5 and 5 eV, but rises to 98 μm² per μm³ by 5 eV. The sphere's plasmon needs ε₁ near −3.5 and a small ε₂.", "From 4.62 eV to 7.60 eV, ε₁ is negative for one polarisation and positive for another, and that is the widest of several such stretches. But to count as hyperbolic it has to be larger in size than ε₂ in both, and no such range is 0.05 eV wide. Within that stretch it comes nearest at 5.60 eV, where ε is −1.4 + 2.6i along b and 1.2 + 3.7i at 15° from a."]}, "run_times": {"this_property": ["r²SCAN single point with independent-particle optics (7 atoms, 432 k-points, 216-point k-mesh for the optics, 120 bands, k·p interpolation between the k-points): 66 s on 4 vCPUs (AMD EPYC)."]}}